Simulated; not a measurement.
{"formula": "Ni7Ge2Si", "space_group": "I4/mmm", "property": "electric field gradients and quadrupole couplings", "method": {"name": "r²SCAN", "program": "our DFT code", "known_error": "In our tests on 74 crystals, 83 quadrupole couplings of various elements lay typically 10% from the measured ones, and within 25% four times in five, though small ones can be far off."}, "notes": ["The gradients are for atoms at rest. Vzz is the tensor's principal value of largest size. A coupling is the size of eQVzz/h, for the isotope's tabulated quadrupole moment Q (Stone, IAEA, INDC(NDS)-0833, 2021). A site's number counts its element's sites in the structure's order."], "caution": "Some of these results are doubtful; see the notes after them.", "structure": {"cell": {"a": 3.629, "c": 18.283}, "sites": [["Ni", "2a", 0, 0, 0], ["Ni", "4d", 0, 0.5, 0.25], ["Ni", "8g", 0, 0.5, 0.0874], ["Ge", "4e", 0, 0, 0.1691], ["Si", "2b", 0, 0, 0.5]], "relaxed_in": "r²SCAN", "starting_structure": "a calculated one from the Alexandria database"}, "values": {"sites": {"Ni1": {"Vzz_1e21_V_per_m2": -3.02, "asymmetry": 0.0, "isotope": "61Ni", "quadrupole_coupling_size_MHz": 11.8, "highest_NQR_line_MHz": 5.92}, "Ni2": {"Vzz_1e21_V_per_m2": 2.16, "asymmetry": 0.0, "isotope": "61Ni", "quadrupole_coupling_size_MHz": 8.46, "highest_NQR_line_MHz": 4.23}, "Ni3": {"Vzz_1e21_V_per_m2": -2.35, "asymmetry": 0.41, "isotope": "61Ni", "quadrupole_coupling_size_MHz": 9.22, "highest_NQR_line_MHz": 4.74}, "Ge": {"Vzz_1e21_V_per_m2": -2.1, "asymmetry": 0.0, "Vzz_axis": "along c", "isotope": "73Ge", "quadrupole_coupling_size_MHz": 9.94, "highest_NQR_line_MHz": 1.66}, "Si": {"Vzz_1e21_V_per_m2": -1.23, "asymmetry": 0.0}}}, "ground_state": {"method": "r²SCAN", "program": "our DFT code", "energy_above_hull_meV_per_atom": 90, "magnetic_order": "none"}, "notes_on_the_results": {"notes": ["By Löwdin's projections, Ge's p orbital along the axis of Vzz holds 1.13 electrons, and the two across it 1.07 each on average. These counts move charge from anions to cations, so they compare only between sites with like neighbours, and to about 0.03 electron. In our tests an imbalance of under 0.2 electron followed the gradient poorly.", "The gradient at Ni1, Ni2 and Ni3 is less sure than the known error says. In our repeats of gradients over 0.3 × 10²¹ V/m² that passed our other checks, our DFT code's and VASP's sizes differed by over a quarter at 17 of 48 sites of Ni and 12 of 44 of Ir, against 4% of all others.", "At Ni1, Ni2, Ni3 and Si, a coarser mesh of k-points may change the gradient by up to a quarter, or by 0.04 × 10²¹ V/m² where it is small."]}, "run_times": {"this_property": ["Our DFT code, r²SCAN single point with electric field gradients (10 atoms, 3,456 k-points): 39 s on 16 vCPUs (Intel Xeon).", "Our DFT code, r²SCAN single point with electric field gradients (10 atoms, 1,600 k-points): 61 s on 4 vCPUs (Intel Xeon).", "Our DFT code, r²SCAN single point (10 atoms, 800 k-points): 49 s on 4 vCPUs (Intel Xeon).", "Together these used 18 vCPU-minutes."]}}